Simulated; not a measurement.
{"formula": "Ba2AgZnSn2", "space_group": "P-6m2", "property": "relaxed structure and formation energy", "method": {"name": "r²SCAN", "program": "dft", "known_error": "On alloys and other crystals with few anions or none in our tests, it missed measured formation enthalpies by 0.05 eV per atom and volumes by 1.5% on average. Its competing phases and elements may have used any of our builds. Put on one zero, their energies agreed within 0.13 meV per atom in nine of ten, but about one magnetic run in fifty ended in another state."}, "notes": ["A learned potential took the relaxation's first steps, and DFT finished it. No distortion of lower symmetry was looked for, except any that an order of spins or orbitals brings, so the crystal may be unstable against one.", "The values with spin–orbit coupling rest on a further run, with no atom moved. All the others leave it out.", "The hull is built from a list of measured and predicted phases of these elements, in the same method. Most of those were relaxed by a learned potential and then loosely by DFT, which in a few left the potential's cell as it was.", "In our tests the cohesive energies of 22 transition metals missed by 0.4 eV per atom on average, and a compound carries its elements' errors in proportion.", "The states at the Fermi level are averaged over about 0.1 eV.", "A label such as Sn1 counts that element's sites, in the structure's order.", "The formation energy is relative to bcc Ba, fcc Ag, hcp Zn and grey Sn.", "Our list of phases has no other structure of this formula, so none was compared.", "r²SCAN puts grey tin, the reference for Sn, about 0.1 eV per atom too far below white tin, the metal (against the real difference in Mehl et al., arXiv:2010.07168). So a metal's formation energy can be about 0.1 eV too high for each Sn atom, as our fit to measured intermetallics also finds, with a wide scatter. That changes its energy above the hull only where elemental Sn is a competing phase."], "structure": {"cell": {"a": 4.727, "c": 10.074}, "sites": [["Ba", "2g", 0, 0, 0.2466], ["Ag", "1c", "1/3", "2/3", 0], ["Zn", "1f", "2/3", "1/3", 0.5], ["Sn", "1d", "1/3", "2/3", 0.5], ["Sn", "1e", "2/3", "1/3", 0]], "relaxed_in": "r²SCAN", "before_relaxation": {"source": "a calculated one from the Open Quantum Materials Database", "space_group": "P-6m2", "cell": {"a": 4.773, "c": 10.073}, "sites": [["Ba", "2g", 0, 0, 0.2465], ["Ag", "1c", "1/3", "2/3", 0], ["Zn", "1f", "2/3", "1/3", 0.5], ["Sn", "1d", "1/3", "2/3", 0.5], ["Sn", "1e", "2/3", "1/3", 0]]}}, "values": {"formation_energy_eV_per_atom": -0.585, "energy_above_hull_meV_per_atom": 24, "cohesive_energy_eV_per_atom": 3.07, "band_gap_eV": 0.0, "states_at_fermi_level_per_eV_per_atom": 0.39, "unenhanced_sommerfeld_coefficient_mJ_per_K2_per_mol_of_atoms": 0.92, "density_g_per_cm3": 5.84, "volume_Å3_per_atom": 32.48, "magnetic_order": "none", "formation_energy_with_spin_orbit_eV_per_atom": -0.588, "band_gap_with_spin_orbit_eV": 0.0, "states_at_fermi_level_with_spin_orbit_per_eV_per_atom": 0.41, "dimensions_of_bonding": 3, "is_polar": false, "nearest_neighbours_Å": {"Ag–Sn": 2.73, "Zn–Sn": 2.73, "Ba–Ag": 3.69}, "neighbours": {"Ba": "3 Ag at 3.69 Å, 6 Sn (3 at 3.69 and 3 at 3.74 Å) and 3 Zn at 3.74 Å", "Ag": "3 Sn at 2.73 Å and 6 Ba at 3.69 Å", "Zn": "3 Sn at 2.73 Å and 6 Ba at 3.74 Å", "Sn1": "3 Zn at 2.73 Å and 6 Ba at 3.74 Å", "Sn2": "3 Ag at 2.73 Å and 6 Ba at 3.69 Å"}, "lowest_mixture_of_other_formulas": [{"formula": "BaAgSn", "space_group": "Imm2", "share_of_atoms": 0.5, "formation_energy_eV_per_atom": -0.583, "structure_is_from": "OQMD"}, {"formula": "BaZnSn", "space_group": "P6_3/mmc", "share_of_atoms": 0.5, "formation_energy_eV_per_atom": -0.636, "structure_is_from": "the Materials Project"}], "energy_above_that_mixture_meV_per_atom": 24}, "notes_on_the_results": {"notes": ["No lower state came from starting with parallel spins."]}, "run_times": {"relaxation_and_ground_state": ["The learned potential PET-MAD, first guess at the structure, which DFT may not use (6 atoms): 18 s on 4 vCPUs (AMD EPYC).", "r²SCAN single point, 5 runs (6 atoms): from 9 s (75 k-points, spin-polarised) to 17 s (256 k-points, spin-polarised, light settings) on 4 vCPUs (AMD EPYC), summing to 65 s.", "r²SCAN relaxation (6 atoms, 256 k-points, 5 steps): 24 s on 4 vCPUs (AMD EPYC).", "r²SCAN relaxation (6 atoms, 605 k-points, 4 steps): 11 s on 16 vCPUs (AMD EPYC).", "r²SCAN single point with band energies (6 atoms, 324 k-points, bands at 114 k-points): 28 s on 4 vCPUs (AMD EPYC).", "r²SCAN single point with density of states (6 atoms, 108 k-points, 864-point k-mesh for the density of states): 21 s on 4 vCPUs (AMD EPYC).", "r²SCAN+SOC single point with density of states (6 atoms, 108 k-points, 864-point k-mesh for the density of states): 28 s on 16 vCPUs (Intel Xeon).", "Together these used 21 vCPU-minutes."]}}